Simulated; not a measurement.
{"fragment": "O3", "formula": "O3", "covered_by": "cymene*, 1 in the cell, or 0.6 a nm²", "abbreviations": {"cymene": "p-cymene, C10H14"}, "face": "Ru(0001)", "about": "Part of a network of reactions for the thermal atomic layer deposition of Ru on itself. The slab was cut from the crystal at rev-vdW-DF2's lattice (a = 2.711, c = 4.276 Å), and is 6.4 Å thick, with its lowest 50% of atoms held. In rev-vdW-DF2's tests of this slab with Cl, CO and an adatom, a finer k-mesh than the energies' moved an energy of adsorption by up to 0.01 eV (0.5%), a wider cell (where the site was the same) by 0.01 eV (0.6%), and more held layers by 0.07 eV (3.3%), where the percentages are of those energies' mean size.", "method": "Plane-wave PAW DFT in our DFT code. rev-vdW-DF2 made the structures and vibrations, from starts that learned potentials proposed, and r²SCAN+rVV10, optB88-vdW and RPBE are single points on those structures. optB88-vdW is close kin to rev-vdW-DF2, so their agreement shows little. RPBE has no dispersion, so it binds large fragments too weakly, to the slab and to each other. A star marks what is adsorbed. Energies are electronic, with no zero-point energy unless they say so. PET-MAD ran with D3 dispersion. The slab is Ru100, with its lowest 50 atoms held, in a cell of 1.59 nm² by 25 Å, with a dipole correction. Its k-mesh is 2×2 shifted for structures and 3×3 shifted for energies, which are extrapolated from a Gaussian smearing of 0.2 eV. Each energy had a search for lower electronic states. rev-vdW-DF2's also tested for a magnet, and the other methods have spin only where it found one. In a bond or a structure the slab's atoms are marked (s) and the layer's (l), and z is from the slab's highest atom under the layer alone. Atoms count as bonded within 1.22 times the sum of their covalent radii plus 0.1 Å, and hollows of different stacking aren't told apart. Wavenumbers are with the slab held still, so by the reduced mass the stretch of a bond to one of its atoms is too low, by up to about half where that atom is much the lighter. The layer is held still too, so the stretch of a heavy atom's bond to one of its light atoms can be several times too low. The layer's copies are spectators, and whatever the equation names is added to them. Every structure has that same count, which stay whole on the slab but are arranged anew, and its energy is taken against the layer alone, as its own search arranged it, which needn't be the lowest way. What is added can squeeze the spectators into the rest of a small cell, which can cost more than on a wide face at this coverage. Only a metal atom that is added, bare or in a complex, may bond to spectators, and not if one of its ligands is their like. Any other bond to one counts as another species, and so as another step. Whether such a layer would form, or last at a process's temperature, isn't tested here.", "the_layer_alone_in_rev-vdW-DF2": {"copies_by_their_bonds": {"C to 1 Ru (×5); H to 1 Ru": 1}}, "known_errors": ["Against 9 binding energies of H, O and small molecules on Ru, Rh and Ir, derived from measurements, the mean absolute error was 0.33 eV (29% of the mean size) in rev-vdW-DF2, 0.49 (43%) in r²SCAN+rVV10, 0.33 (29%) in optB88-vdW and 0.29 (25%) in RPBE. In rev-vdW-DF2, all of them were too strong. RPBE's error is mostly that of NH₃ and two alkanes, which it binds too weakly or not at all. In rev-vdW-DF2, 7 differences between them of over 0.2 eV (0.61 on average) were 25% off, and 100% had the right sign. So rev-vdW-DF2 missed our pass mark (0.2 eV and 25%, with differences under 50% off and 85% right in sign). Trends between faces are barely tested. No measured case had a halogen, a precursor or a large ligand, or was on Mo or a compound.", "That check is of clean faces. Among spectators only two values were checked, water's binding among O on Ru and CO's barrier to burning among O on Rh (with 0.44 of a layer, against the measured 0.5), and the mean absolute error was 0.18 eV (20% of the mean size) in rev-vdW-DF2, 0.33 (37%) in r²SCAN+rVV10, 0.18 (21%) in optB88-vdW and 0.27 (30%) in RPBE. These are too few for a pass.", "A lower arrangement may exist. A fragment that is no step's reactant has seldom had such a start.", "Of 161 random states and tops on covered faces, a search twice as long from another seed found one lower by over 0.1 eV for 29 (18%), by 1.12 eV at most, and only a higher one for 25. It found one for 1 of the 2 that had none.", "In 14 random cases with no spin in the narrower cells, VASP's r²SCAN+rVV10 gave the saddles' heights over their two ends within 0.008 eV of this program's on average (1.0% of their mean size), and 0.04 eV at worst."], "search": "The learned potential PET-MAD relaxed 56 starts, and then 32 changes to the lowest. The starts brought the free molecule down onto the layer or into a hole in it, or took its poses from the clean face, so a lower form may lie behind a barrier. Some were set aside, as it broke up (42 starts). Another learned potential relaxed the lowest again. DFT relaxed 5 of the proposed structures.", "reaction": "O3(g) → O3*", "its_energy_eV": {"covered": {"rev-vdW-DF2": -0.72, "r²SCAN+rVV10": -0.8, "optB88-vdW": -0.84, "RPBE": -0.37, "range": "0.47 eV, 69% of their mean size (0.12 eV without RPBE)", "signs": "agree"}}, "in_rev-vdW-DF2": {"bonded": "it lies clear of the slab", "bonds_to_the_slab_Å": "none, and the nearest contact is 5.12 Å", "own_bonds_Å": {"O1–O2": 1.32, "O2–O3": 1.31}, "bader_charge_e": -0.43, "bader_charges_e": {"O1": -0.29, "O2": 0.13, "O3": -0.26}, "work_function_eV": {"the_layer_alone": 4.25, "with_it": 5.23}, "moment_of_the_cell_μB": 0.47, "wavenumbers_cm-1": "26 43 52 59 90 101 651 932 1048", "to_the_nearest_spectators_Å": ["O1–C(l) 2.93"], "structure_Å": "O1 0.00 0.00 4.88; O2 0.71 0.98 5.40; O3 1.93 1.12 4.95; C(l) -0.97 0.65 2.19"}, "notes": ["On the clean face it relaxed to O2* + O*.", "Some of the clean face's values are from a cell of another width."], "doubts": ["Some of these results are doubtful; see the notes after them."], "notes_on_the_results": {"doubts": ["O3* has no bond to the surface, but a Bader charge of -0.43 e in rev-vdW-DF2. The energy of such a transfer of charge depends on the cell's area, and these functionals tend to overstate it.", "In rev-vdW-DF2 4 of 5 starts of O3* didn't stay as they were. The lowest of those became 3 O*, 8.94 eV below the given state, which may be short-lived.", "On PET-MAD 42 of 56 starts of O3* broke up, so it may split where it reaches the slab, as most of those starts put it in a ready hole in the layer. Its state is only the lowest that stayed whole."]}, "run_times": ["a search for a fragment's layers with the learned potential PET-MAD (244 atoms): 3,726 s on 16 vCPUs (AMD EPYC).", "anneals by molecular dynamics, and relaxations with a learned potential, and not DFT (124 atoms): 136 s on one shared H100.", "relaxations with a learned potential, and not DFT, 2 runs (124 to 127 atoms): 2 to 3 s each on one shared H100.", "rev-vdW-DF2 relaxation of a slab in our DFT code, 10 runs (124 to 127 atoms): 252 to 3,070 s each on 16 vCPUs (AMD EPYC, Intel Xeon).", "a run of our DFT code that needed more memory (124 atoms): 637 s on 16 vCPUs (AMD EPYC).", "rev-vdW-DF2 single point on a slab in our DFT code, with a search for lower electronic states (124 atoms): 344 s on 32 vCPUs (AMD EPYC).", "a search for a fragment's poses with the learned potential PET-MAD (103 atoms): 929 s on 16 vCPUs (AMD EPYC).", "a search for a fragment's poses among spectators with the learned potential PET-MAD (127 atoms): 1,184 s on 16 vCPUs (AMD EPYC).", "r²SCAN+rVV10 single point on a slab in our DFT code, with a search for lower electronic states, 2 runs (124 atoms): 345 to 1,066 s each on 16 vCPUs (AMD EPYC, Intel Xeon).", "optB88-vdW single point on a slab in our DFT code, with a search for lower electronic states, 2 runs (124 atoms): 95 to 214 s each on 16 vCPUs (AMD EPYC).", "RPBE single point on a slab in our DFT code, with a search for lower electronic states, 2 runs (124 atoms): 77 to 121 s each on 16 vCPUs (AMD EPYC, Intel Xeon).", "rev-vdW-DF2 single point on a slab in our DFT code, with a search for lower electronic states, 5 runs (124 to 127 atoms): 85 to 5,710 s each on 16 vCPUs (AMD EPYC, Intel Xeon).", "rev-vdW-DF2 relaxation with a molecule's height held in our DFT code, with the learned potential PET-MAD choosing the steps, 2 runs (127 atoms): 394 to 1,346 s each on 16 vCPUs (AMD EPYC, Intel Xeon).", "r²SCAN+rVV10 single point on a slab in our DFT code, with a search for lower electronic states, 2 runs (127 atoms): 519 to 679 s each on 32 vCPUs (AMD EPYC).", "optB88-vdW single point on a slab in our DFT code, with a search for lower electronic states, 2 runs (127 atoms): 372 to 481 s each on 32 vCPUs (AMD EPYC).", "RPBE single point on a slab in our DFT code, with a search for lower electronic states, 2 runs (127 atoms): 430 to 1,616 s each on 32 vCPUs (AMD EPYC, Intel Xeon).", "rev-vdW-DF2 force constants of an adsorbate by finite differences in our DFT code (127 atoms): 946 s on 16 vCPUs (AMD EPYC)."]}